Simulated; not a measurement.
{"formula": "ZnCO3", "space_group": "R-3c", "property": "Seebeck coefficient against doping and temperature", "of": {"carriers": "electrons"}, "method": {"name": "Boltzmann equation at a constant relaxation time, on HSE06's bands with spin–orbit coupling, as our own script fitted them to its levels and r²SCAN's", "program": "The DFT code and BoltzTraP2 26.3.1"}, "notes": ["BoltzTraP2 interpolated the bands from 237 k-points that symmetry leaves distinct, and misses further points near the edges by about 1 meV.", "Each mass is that of one parabolic band with as many electrons and the same conductivity or Seebeck coefficient.", "The values without an axis are for grains of all orientations side by side.", "While one sign of carrier conducts, the coefficient depends on how the relaxation time changes with energy, and not on its length. The second set of values has scattering in proportion to the density of states, which in doped crystals missed measurements by more, nearly always falling short, and sometimes had the wrong sign.", "The highest power factor is sought among the dopings of 10¹⁷ to 10²¹ per cm³ that give the coefficient the carriers' own sign, and leave the Fermi level within 0.5 eV of the gap.", "Doping only moves the Fermi level in the static crystal's bands, which is crude at 10²¹ per cm³. Phonon drag and polarons are left out, and whether the crystal can be so doped or so heated isn't calculated.", "The remaining notes are on the crystal's structure and ground state.", "The gap in r²SCAN is typically 20 to 30% too narrow, by our tests."], "caution": "Some of these results are doubtful; see the notes after them.", "structure": {"cell": {"a": 4.65, "c": 14.959}, "sites": [["Zn", "6b", 0, 0, 0], ["C", "6a", 0, 0, 0.25], ["O", "18e", 0.2763, 0, 0.25]], "relaxed_in": "r²SCAN", "starting_structure": "a measured one from the Crystallography Open Database"}, "values": {"net_doping_per_cm3": [1e+18, 1e+19, 1e+20, 1e+21], "seebeck_coefficient_microvolt_per_K": {"300 K": [-509, -313, -134, -37], "600 K": [-599, -401, -211, -71], "900 K": [-654, -456, -262, -101]}, "seebeck_coefficient_with_scattering_by_density_of_states_microvolt_per_K": {"300 K": [-458, -265, -98, -19], "600 K": [-548, -351, -165, -38], "900 K": [-600, -402, -211, -59]}, "seebeck_coefficient_by_axis_microvolt_per_K": {"a": {"300 K": [-510, -314, -136, -37], "600 K": [-601, -404, -214, -72], "900 K": [-656, -458, -265, -102]}, "c": {"300 K": [-505, -309, -128, -39], "600 K": [-588, -391, -200, -68], "900 K": [-642, -444, -251, -93]}}, "conductivity_over_relaxation_time_1e18_per_ohm_m_s": {"300 K": [0.04, 0.4, 3.9, 34], "600 K": [0.038, 0.38, 3.8, 33], "900 K": [0.037, 0.36, 3.6, 33]}, "conductivity_over_relaxation_time_by_axis_1e18_per_ohm_m_s": {"a": {"300 K": [0.048, 0.48, 4.7, 42], "600 K": [0.046, 0.46, 4.6, 42], "900 K": [0.045, 0.44, 4.4, 41]}, "c": {"300 K": [0.025, 0.25, 2.4, 18], "600 K": [0.023, 0.23, 2.2, 17], "900 K": [0.021, 0.2, 2.0, 17]}}, "fermi_level_above_the_conduction_band_bottom_eV": {"300 K": [-0.09, -0.03, 0.06, 0.3], "600 K": [-0.23, -0.11, 0.03, 0.29], "900 K": [-0.4, -0.22, -0.02, 0.27]}, "conductivity_mass_in_electron_masses": {"300 K": [0.7, 0.7, 0.71, 0.83], "600 K": [0.74, 0.74, 0.75, 0.84], "900 K": [0.77, 0.77, 0.78, 0.86]}, "seebeck_mass_in_electron_masses": {"300 K": [1.1, 1.1, 1.1, 1.2], "600 K": [1.1, 1.1, 1.1, 1.2], "900 K": [1.2, 1.2, 1.2, 1.2]}, "highest_power_factor_over_relaxation_time_1e10_W_per_m_K2_s": {"300 K": 7.1, "600 K": 19, "900 K": 35}, "doping_at_that_power_factor_per_cm3": {"300 K": 9e+19, "600 K": 3e+20, "900 K": 6e+20}, "seebeck_coefficient_at_that_power_factor_microvolt_per_K": {"300 K": -139, "600 K": -130, "900 K": -135}, "gap_of_these_bands_eV": 5.83}, "ground_state": {"method": "r²SCAN", "program": "dft", "energy_above_hull_meV_per_atom": 0, "magnetic_order": "none"}, "notes_on_the_results": {"notes": ["The bands are r²SCAN's, corrected by a fit to HSE06's own levels at 56 k-points. Near the edges the fit misses a point that is left out of it by about 1 meV, on average.", "The bands have a gap of 5.83 eV, against a gap of 4.41 eV in r²SCAN with spin–orbit coupling.", "Within 0.3 eV of their bottom, the conduction bands have minima at a point near k = (0, 0, 1) (2 valleys). Here k is in the reciprocal axes of the conventional cell. Valleys with a barrier of under 15 meV between them count as one.", "The remaining notes are on the crystal's structure and ground state.", "Learned potentials relaxed some other structures of this formula and put them higher, and DFT didn't calculate them, so one may still be lower."], "on_the_method": {"known_error": "In our only tests with gaps over 1 eV in r²SCAN, on three oxides and TiCoSb, whose gaps reach 2.2 eV, it fell short of all 14 measured coefficients, typically by a third."}}, "run_times": {"this_property": ["r²SCAN+SOC single point with band energies, 2 runs (10 atoms, 100 k-points): 9 s (bands at 55 k-points) and 15 s (bands at 198 k-points) on 16 vCPUs (AMD EPYC).", "r²SCAN+SOC single point with band energies, 3 runs (10 atoms, 100 k-points): from 9 s (bands at 8 k-points) to 12 s (bands at 16 k-points) on 4 vCPUs (AMD EPYC), summing to 32 s.", "Gaussian-process model of a hybrid's correction to the bands, 3 runs: 1 s each on 4 vCPUs (AMD EPYC), summing to 3 s.", "HSE06+SOC single point with band energies, 2 runs (10 atoms, 4×4×4 k-mesh, light settings): 45 s (bands at 19 k-points) and 51 s (bands at 24 k-points) on 16 vCPUs (AMD EPYC).", "BoltzTraP2, band interpolation and Boltzmann transport (10 atoms, 7 bands, 237 irreducible k-points): 6 s on 4 vCPUs (AMD EPYC).", "BoltzTraP2, band interpolation and search for valleys (10 atoms, 7 bands, 237 irreducible k-points): 4 s on 4 vCPUs (AMD EPYC).", "Together these used 35 vCPU-minutes."]}}